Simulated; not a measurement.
{"material": "amorphous SiO₂/largely crystalline HfO₂ with an oxide layer of 75% Pb and 25% Sr", "family": "dipole layers between amorphous silica and largely crystalline hafnia", "design": {"dopant": "Pb", "codopant": "Sr", "share": 25}, "added_cations_1e14_per_cm2": {"Pb": 5.44, "Sr": 1.81}, "method": "Learned potentials made this structure. NEP89 quenched the two films, and PET-MAD relaxed them, and then, with every mass set to 25 u, melted the middle of the stack at 5000 K, held it at 3200 K for 4.5 ps, cooled it to 1400 K in 9 ps and then to 100 K, and relaxed it. r²SCAN at 500 eV (PAW, Γ point, dipole correction) then relaxed it for up to 12 steps, towards 0.12 eV/Å. Atoms tagged 0 stayed where the potentials put them, and those tagged 2 moved as one body. The undoped stacks' and crystalline oxides' values were calculated beforehand in the DFT code, with the same PAW files. A threshold shift is the vacuum step of a blank, which is the same stack with a layer of HfO₂, less this stack's.", "check_against_measurements": "This method missed its check: for six elements, differences between mean shifts were 0.32 V off, where 0.25 was allowed and predicting no change gives 0.44. That supports a large change's direction, and not its size. The other quantities are unchecked. No measured shift was compared for Pb. Measured with Sr alone, in other stacks: the most negative of five caps of unknown dose (Kirsch et al., Applied Physics Letters, 2008), whose shifts were 0.25 to 0.6 V in size (Sivasubramani et al., VLSI Symposium 2007).", "limits": "There is no silicon channel, gate metal or fixed charge, and the layer was put at the interface by hand. The potentials have no explicit long-range electrostatics. PET-MAD's energies favour large dipoles more than r²SCAN's do, so it probably exaggerates differences between layers. The slab's free faces can set its gap. The melt's height is fixed by an assumed volume for each oxide, which the added thickness mostly repeats.", "note": "This is one small glass. Its step scatters from glass to glass by 0.6 to 1.2 V, depending on the layer, so only the mean of many is a prediction. A state's shares are as the DFT code divides it among the atoms, and another division would give other shares.", "zero_of_the_shifts": "The blank only adds HfO₂ to HfO₂, which should shift nothing, yet its vacuum step lies 0.26 ± 0.05 V from that of the stack with no layer, for an unknown cause. So the zero of these shifts is unsure by about that much, and those from the blank were mostly more negative than the measured ones.", "threshold_shift_of_all_cells_V": {"mean": -1.01, "standard_error": 0.082, "cells": 128, "mean_from_the_stack_with_no_layer": -0.745}, "r2SCAN": {"vacuum_step_hafnia_less_silica_eV": -0.95, "slab_gap_eV": 3.087, "highest_filled_state_shares": {"O": 0.75, "Si": 0.02, "Hf": 0.02, "Pb": 0.21, "Sr": 0.0}, "lowest_empty_state_shares": {"O": 0.35, "Si": 0.01, "Hf": 0.03, "Pb": 0.59, "Sr": 0.02}, "threshold_shift_V": -0.673, "largest_force_left_eV_per_angstrom": 0.103, "dopants": {"Pb": {"effective_coordination_number": 3.37, "oxygen_bond_angstrom": 2.364, "share_of_its_oxygens_on_Si": 0.65, "share_of_its_oxygens_on_Hf": 0.47}, "Sr": {"effective_coordination_number": 5.24, "oxygen_bond_angstrom": 2.513, "share_of_its_oxygens_on_Si": 0.4, "share_of_its_oxygens_on_Hf": 0.8}}, "Si_O_Si_bridges": 40, "oxygens_on_one_Si": 16, "O_O_bonds": 0}, "structure_from_the_learned_potentials": {"cell_angstrom": [10.5, 10.5, 29.0], "elements": "O Si O Si O O O Si Si Si Si O O O O O O O Si O O O O O O O O Si Si O O O Si Si Si Si O O O O O Si O Si Si O O Si O O O Si Si Si O O Si O O O O O O O O O O Si Si O O Si O O O O Hf O Hf O Hf O O O O O O O Hf O O O O Hf O Hf Hf Hf Hf Hf O O O O O O O O Hf Hf O O O O O O O O Hf Hf O O Hf O Hf O O Hf O Hf O Hf O O Hf O Hf O Hf Hf O Hf O O Pb O O O Pb O O Pb Sr O Pb Sr Pb O Pb O", "tags": "1110001101110111100011001101110100101100111100011110000000010000010000011221121111111212211212212211222212111121112221121222222221121121221211221111111111111111", "positions_angstrom": [[7.962, 6.757, 11.901], [1.941, 4.378, 17.144], [6.729, 2.564, 9.767], [8.991, 2.382, 6.132], [5.299, 9.043, 7.031], [9.316, 6.219, 5.046], [2.018, 9.983, 9.938], [9.504, 1.796, 10.686], [4.609, 7.704, 7.614], [0.309, 4.356, 9.975], [6.893, 2.812, 11.382], [3.721, 10.046, 12.012], [9.418, 9.768, 7.393], [0.18, 1.04, 11.442], [7.125, 5.534, 9.643], [2.933, 7.626, 11.042], [3.934, 5.408, 9.538], [3.86, 3.095, 7.919], [1.38, 1.75, 6.491], [6.755, 5.609, 5.038], [0.615, 4.195, 18.037], [4.716, 7.833, 9.206], [10.026, 8.776, 5.045], [5.055, 3.831, 5.779], [6.705, 4.339, 11.874], [8.653, 0.837, 9.673], [8.08, 2.36, 7.486], [4.181, 6.815, 10.34], [9.437, 9.492, 17.091], [2.256, 3.106, 16.151], [10.437, 7.407, 7.243], [8.411, 2.342, 11.784], [5.292, 5.45, 5.712], [2.692, 6.386, 6.063], [2.636, 0.832, 9.228], [8.342, 5.941, 8.671], [5.368, 6.542, 11.4], [9.789, 5.516, 9.366], [0.071, 2.704, 6.404], [8.96, 0.892, 5.427], [1.745, 4.19, 9.266], [2.528, 9.233, 11.287], [10.013, 2.96, 9.72], [0.134, 10.428, 12.695], [9.948, 10.167, 5.895], [8.339, 5.241, 7.231], [8.464, 3.611, 5.213], [7.507, 1.553, 8.743], [1.286, 9.267, 12.354], [9.222, 9.655, 12.661], [3.117, 1.801, 10.435], [4.161, 2.634, 6.397], [5.199, 0.071, 7.546], [8.218, 5.172, 5.612], [0.951, 0.298, 5.892], [2.693, 2.35, 5.725], [10.4, 7.28, 5.612], [2.547, 5.174, 7.156], [3.906, 0.121, 8.524], [9.979, 8.707, 9.771], [8.208, 7.57, 8.512], [5.4, 6.366, 7.079], [3.919, 6.022, 5.028], [6.625, 0.3, 8.253], [1.715, 1.569, 8.054], [0.448, 4.602, 11.566], [4.995, 1.237, 6.42], [9.597, 8.398, 8.243], [3.162, 4.442, 8.484], [3.12, 7.67, 6.957], [1.366, 6.71, 5.211], [6.839, 5.826, 11.227], [1.757, 5.696, 16.166], [1.816, 9.629, 23.967], [1.816, 6.132, 23.972], [6.288, 6.482, 16.107], [6.601, 2.663, 18.273], [1.814, 2.629, 23.968], [0.369, 7.187, 16.018], [2.677, 7.514, 18.831], [9.546, 0.698, 19.798], [10.384, 6.795, 14.172], [2.844, 3.022, 13.127], [7.761, 6.904, 19.149], [9.832, 9.033, 15.612], [4.221, 4.382, 21.958], [10.465, 6.13, 20.258], [9.47, 4.387, 21.957], [2.966, 7.88, 23.543], [9.04, 6.282, 16.508], [1.863, 8.607, 16.547], [9.474, 7.879, 21.958], [5.47, 9.727, 20.392], [2.963, 0.88, 23.54], [6.741, 0.882, 22.154], [7.362, 5.788, 17.592], [0.38, 9.63, 22.438], [5.631, 6.131, 22.442], [6.594, 9.881, 18.707], [4.253, 8.028, 19.895], [9.467, 0.886, 21.955], [1.496, 4.382, 22.153], [9.507, 9.634, 23.906], [9.505, 2.634, 23.908], [10.136, 8.223, 18.016], [9.508, 6.131, 23.914], [10.253, 0.202, 17.838], [0.256, 9.535, 20.248], [3.817, 0.958, 19.738], [9.94, 4.287, 19.57], [6.745, 4.383, 22.152], [4.996, 6.154, 20.326], [10.442, 2.489, 20.26], [5.324, 8.402, 18.203], [4.217, 0.881, 21.958], [7.068, 6.131, 23.971], [4.258, 9.632, 23.916], [7.83, 9.596, 17.096], [3.866, 1.524, 12.287], [8.212, 0.882, 23.54], [2.577, 0.452, 18.148], [4.258, 6.129, 23.911], [8.217, 7.88, 23.542], [1.5, 7.881, 22.152], [2.963, 4.379, 23.542], [7.064, 2.633, 23.969], [6.748, 7.88, 22.154], [5.627, 2.632, 22.442], [7.066, 9.63, 23.968], [1.662, 9.247, 18.604], [2.939, 9.638, 20.2], [5.628, 9.63, 22.443], [7.892, 1.297, 18.936], [3.005, 2.73, 19.908], [0.378, 2.632, 22.439], [0.598, 0.859, 13.923], [8.215, 4.382, 23.541], [1.492, 0.881, 22.151], [4.287, 4.292, 19.739], [0.38, 6.132, 22.442], [5.582, 2.727, 20.188], [9.305, 7.818, 19.891], [4.222, 7.887, 21.961], [4.254, 2.631, 23.91], [4.196, 3.502, 15.014], [8.288, 4.048, 18.511], [6.487, 2.492, 16.274], [8.22, 9.541, 19.937], [0.705, 3.328, 13.593], [5.814, 1.933, 12.193], [5.342, 0.936, 18.279], [10.491, 6.953, 11.941], [3.915, 6.955, 16.757], [4.311, 1.274, 14.484], [7.976, 7.444, 14.704], [2.101, 0.575, 15.798], [6.467, 0.834, 14.917], [5.777, 4.522, 18.226], [7.986, 9.078, 10.868], [3.228, 4.774, 18.044]]}, "structure_after_r2SCAN": {"cell_angstrom": [10.5, 10.5, 29.0], "elements": "O Si O Si O O O Si Si Si Si O O O O O O O Si O O O O O O O O Si Si O O O Si Si Si Si O O O O O Si O Si Si O O Si O O O Si Si Si O O Si O O O O O O O O O O Si Si O O Si O O O O Hf O Hf O Hf O O O O O O O Hf O O O O Hf O Hf Hf Hf Hf Hf O O O O O O O O Hf Hf O O O O O O O O Hf Hf O O Hf O Hf O O Hf O Hf O Hf O O Hf O Hf O Hf Hf O Hf O O Pb O O O Pb O O Pb Sr O Pb Sr Pb O Pb O", "tags": "1110001101110111100011001101110100101100111100011110000000010000010000011221121111111212211212212211222212111121112221121222222221121121221211221111111111111111", "positions_angstrom": [[7.928, 6.67, 11.852], [1.832, 3.646, 17.039], [6.726, 2.547, 9.754], [8.991, 2.382, 6.132], [5.299, 9.043, 7.031], [9.316, 6.219, 5.046], [1.953, 9.925, 9.85], [9.511, 1.785, 10.684], [4.609, 7.704, 7.614], [0.31, 4.313, 9.954], [6.883, 2.769, 11.37], [3.665, 9.906, 11.907], [9.418, 9.768, 7.393], [0.167, 1.032, 11.48], [7.09, 5.52, 9.6], [2.839, 7.544, 10.97], [3.953, 5.386, 9.526], [3.86, 3.095, 7.919], [1.38, 1.75, 6.491], [6.755, 5.609, 5.038], [0.485, 3.456, 17.891], [4.694, 7.827, 9.206], [10.026, 8.776, 5.045], [5.055, 3.831, 5.779], [6.609, 4.291, 11.835], [8.649, 0.82, 9.686], [8.08, 2.36, 7.486], [4.144, 6.797, 10.321], [9.353, 8.761, 16.879], [2.235, 2.382, 16.091], [10.437, 7.407, 7.243], [8.424, 2.381, 11.76], [5.292, 5.45, 5.712], [2.692, 6.386, 6.063], [2.609, 0.791, 9.212], [8.342, 5.941, 8.671], [5.329, 6.527, 11.388], [9.766, 5.482, 9.376], [0.071, 2.704, 6.404], [8.96, 0.892, 5.427], [1.744, 4.19, 9.246], [2.43, 9.151, 11.199], [10.046, 2.906, 9.684], [0.066, 10.352, 12.668], [9.948, 10.167, 5.895], [8.339, 5.241, 7.231], [8.464, 3.611, 5.213], [7.518, 1.539, 8.743], [1.205, 9.199, 12.282], [9.121, 9.665, 12.616], [3.078, 1.732, 10.436], [4.161, 2.634, 6.397], [5.199, 0.071, 7.546], [8.218, 5.172, 5.612], [0.951, 0.298, 5.892], [2.693, 2.35, 5.725], [10.4, 7.28, 5.612], [2.547, 5.174, 7.156], [3.906, 0.121, 8.524], [9.977, 8.694, 9.768], [8.208, 7.57, 8.512], [5.4, 6.366, 7.079], [3.919, 6.022, 5.028], [6.625, 0.3, 8.253], [1.715, 1.569, 8.054], [0.46, 4.529, 11.538], [4.995, 1.237, 6.42], [9.597, 8.398, 8.243], [3.162, 4.442, 8.484], [3.12, 7.67, 6.957], [1.366, 6.71, 5.211], [6.781, 5.773, 11.183], [1.607, 4.914, 15.993], [1.696, 8.838, 23.765], [1.698, 5.34, 23.769], [6.133, 5.702, 15.947], [6.522, 1.877, 18.098], [1.695, 1.837, 23.765], [0.248, 6.446, 15.878], [2.562, 6.759, 18.633], [9.445, -0.079, 19.609], [10.322, 6.048, 14.044], [2.896, 2.792, 13.154], [7.649, 6.172, 18.926], [9.761, 8.31, 15.402], [4.102, 3.59, 21.756], [10.342, 5.361, 20.06], [9.351, 3.596, 21.754], [2.847, 7.089, 23.341], [8.883, 5.542, 16.337], [1.771, 7.854, 16.341], [9.355, 7.088, 21.756], [5.37, 8.952, 20.178], [2.844, 0.088, 23.338], [6.622, 0.091, 21.952], [7.229, 5.004, 17.425], [0.261, 8.838, 22.236], [5.512, 5.34, 22.24], [6.498, 9.099, 18.498], [4.143, 7.249, 19.688], [9.348, 0.094, 21.753], [1.376, 3.59, 21.951], [9.388, 8.842, 23.704], [9.386, 1.842, 23.705], [10.029, 7.476, 17.805], [9.389, 5.34, 23.711], [10.161, -0.548, 17.65], [0.154, 8.749, 20.041], [3.745, 0.18, 19.524], [9.804, 3.512, 19.424], [6.626, 3.591, 21.95], [4.908, 5.38, 20.12], [10.325, 1.713, 20.072], [5.214, 7.632, 17.993], [4.098, 0.089, 21.755], [6.949, 5.339, 23.768], [4.139, 8.841, 23.713], [7.737, 8.811, 16.876], [3.9, 1.373, 12.236], [8.093, 0.09, 23.337], [2.519, -0.318, 17.927], [4.139, 5.337, 23.709], [8.098, 7.089, 23.34], [1.381, 7.089, 21.949], [2.844, 3.587, 23.339], [6.945, 1.842, 23.766], [6.629, 7.088, 21.951], [5.508, 1.841, 22.239], [6.947, 8.838, 23.766], [1.573, 8.509, 18.397], [2.838, 8.874, 19.994], [5.509, 8.839, 22.24], [7.807, 0.511, 18.73], [2.919, 1.943, 19.663], [0.259, 1.84, 22.236], [0.515, 0.655, 13.975], [8.096, 3.59, 23.339], [1.373, 0.089, 21.949], [4.185, 3.518, 19.551], [0.261, 5.341, 22.24], [5.477, 1.923, 19.989], [9.204, 7.054, 19.689], [4.104, 7.095, 21.758], [4.135, 1.839, 23.708], [4.261, 2.952, 15.134], [8.158, 3.294, 18.361], [6.509, 1.841, 16.086], [8.119, 8.771, 19.741], [0.756, 3.138, 13.666], [5.858, 1.812, 12.167], [5.268, 0.16, 18.035], [10.423, 6.744, 11.963], [3.77, 6.255, 16.539], [4.318, 0.81, 14.331], [7.765, 6.798, 14.674], [2.125, -0.088, 15.582], [6.47, 0.26, 14.661], [5.63, 3.708, 18.015], [7.966, 9.021, 10.841], [3.084, 4.128, 17.939]]}, "run_times": ["melt and quench of 2 cells with the learned potential PET-MAD, 64 runs (160 atoms): 2,044 to 4,398 s each on 4 vCPUs (AMD EPYC, Intel Xeon).", "r²SCAN relaxation, 128 runs (160 atoms): 132 to 1,260 s each on 16 vCPUs (AMD EPYC, Intel Xeon).", "HSE06 single point, 4 runs (160 atoms): 402 to 963 s each on 16 vCPUs (AMD EPYC, Intel Xeon)."]}